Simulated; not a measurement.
{"formula": "Nb13Ru3", "space_group": "Amm2", "property": "Bader charges", "method": {"name": "r²SCAN, with Bader's analysis of the density", "program": "our DFT code", "known_error": "In our tests on over 100 crystals, our DFT code's and VASP's mean charges of an element differed by 0.01 e in the median, and by about 0.3 e at most, in perchlorates, where our DFT code's match a calculation with all the electrons."}, "notes": ["Sites are numbered by element in the order of the structure's list, and are given only where an element's atoms differ by 0.05 e or more.", "A Bader charge is not an oxidation state: in a salt it's usually smaller, and in an alloy it also counts how the atoms share the space.", "Our own script averages the atoms' charges, and gives any maximum of the density on a bond between two like atoms of a non-metal or metalloid to those atoms.", "Electrons between the atoms, as in an electride, count as an atom's unless the density has a maximum there."], "values": {"mean_charges_e": {"Nb": 0.28, "Ru": -1.22}, "charges_of_unlike_sites_e": {"Nb1": 0.3, "Nb2": 0.37, "Nb3": 0.3, "Nb4": 0.18, "Nb5": 0.3, "Nb6": 0.39, "Nb7": 0.24}, "mean_basin_volumes_Å3": {"Nb": 16.5, "Ru": 19.8}}, "structure": {"cell": {"a": 6.499, "b": 9.167, "c": 9.173}, "sites": [["Nb", "2a", 0, 0, 0], ["Nb", "2a", 0, 0, 0.4894], ["Nb", "2b", 0.5, 0, 0.0004], ["Nb", "4c", 0.2528, 0, 0.7461], ["Nb", "4d", 0, 0.2472, 0.2455], ["Nb", "4e", 0.5, 0.2392, 0.2505], ["Nb", "8f", 0.2532, 0.2461, 0.4973], ["Ru", "2b", 0.5, 0, 0.5108], ["Ru", "4c", 0.2462, 0, 0.2443]], "relaxed_in": "r²SCAN", "starting_structure": "a calculated one from the Alexandria database"}, "ground_state": {"method": "r²SCAN", "program": "our DFT code", "energy_above_hull_meV_per_atom": 29, "magnetic_order": "none"}, "run_times": {"this_property": ["Our DFT code, r²SCAN single point with Bader charges (16 atoms, 320 k-points): 26 s on 16 vCPUs (AMD EPYC)."]}}